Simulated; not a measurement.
{"formula": "SmSF", "space_group": "P4/nmm", "property": "surface energy and band edges", "of": {"face": "(1 0 1)", "termination": "S, with F at 0.50 Å beneath it as cut"}, "method": {"name": "r²SCAN on a slab, with HSE06 for the band edges that are marked so", "program": "our DFT code", "known_error": "In our tests on ten faces, ionisation energies were on average 0.4 eV off in HSE06 and 0.8 in r²SCAN, and up to 1.1 and 1.7 too low (MgO), and seven faces' affinities 0.3 and 0.4 eV off on average, and up to 0.9 and 1.2; the surface energy is untested."}, "notes": ["The band edges are the crystal's own, and leave out the face's states in the gap.", "The cut breaks 13.1 Sm–S (2.87 Å) and 6.5 Sm–F (2.49 Å) bonds per nm², for the two new faces together.", "The band edges leave out the 4f levels of Sm, which may really lie in the gap and set the ionisation energy or the affinity.", "The slab is bare and stoichiometric. A learned potential (PET-OMat) chose its cut and starting positions, from which r²SCAN relaxed it, with its middle held. A reconstruction may have been missed.", "The remaining notes are on the crystal's structure and ground state.", "Sm is calculated as trivalent, with its 4f electrons held in the core, so their moment and levels are left out. Its PAW file is pslibrary's, regenerated with an added f projector that was set by agreement with VASP.", "Sm's empty 4f level may really lie below the conduction band, and narrow the gap.", "The gap in r²SCAN is typically 20 to 30% too narrow, by our tests."], "structure": {"origin_choice": 2, "cell": {"a": 3.875, "c": 6.878}, "sites": [["Sm", "2c", 0.25, 0.25, 0.2274], ["S", "2c", 0.25, 0.25, 0.6473], ["F", "2a", 0.75, 0.25, 0]], "relaxed_in": "r²SCAN", "starting_structure": "a measured one from the Crystallography Open Database", "slab": {"atoms": 42, "thickness_A": 23.6, "surface_cell": {"a": 3.88, "b": 7.9, "gamma": 90.0}}}, "values": {"surface_energy_J_per_m2": 1.04, "ionisation_energy_eV": 6.32, "electron_affinity_eV": 4.67, "ionisation_energy_hse06_eV": 6.68, "electron_affinity_hse06_eV": 4.54, "gap_at_face_eV": 1.37, "filled_surface_states_above_valence_top_eV": 0.28, "tensile_surface_stress_averaged_over_directions_N_per_m": 2.5, "outer_atoms_move_out_from_slab_middle_A": {"S": -0.01}}, "ground_state": {"method": "r²SCAN", "program": "our DFT code", "energy_above_hull_meV_per_atom": 0, "magnetic_order_without_4f_moments": "none"}, "run_times": {"this_property": ["The learned potential PET-OMat, first guess at the structure, which DFT may not use (6 atoms): 13 s on 4 vCPUs (AMD EPYC).", "The learned potential PET-OMat, screening and relaxations of candidate slabs, 3 runs (at most 128 atoms): from 49 s (1 face) to 2.5 min (12 faces) on 16 vCPUs (AMD EPYC), summing to 4.2 min.", "Our DFT code, r²SCAN relaxation in a fixed cell, 2 runs (25 k-points, cell with vacuum): 14 s (12 atoms, 4 steps) and 18 s (18 atoms, 2 steps) on 4 vCPUs (AMD EPYC).", "Our DFT code, r²SCAN relaxation in a fixed cell, 6 runs (cell with vacuum): from 13 s (24 atoms, 15 k-points, 5 steps) to 69 s (72 atoms, 10 k-points, 7 steps) on 16 vCPUs (AMD EPYC), summing to 3.1 min.", "Our DFT code, r²SCAN single point, 11 runs: from 7 s (6 atoms, 144 k-points) to 35 s (48 atoms, 4 k-points, cell with vacuum) on 4 vCPUs (AMD EPYC), summing to 2.8 min.", "Our DFT code, r²SCAN single point, 5 runs (cell with vacuum): from 11 s (30 atoms, 18 k-points) to 44 s (72 atoms, 12 k-points) on 16 vCPUs (AMD EPYC), summing to 1.8 min.", "Our DFT code, r²SCAN single point with band energies, 4 runs (cell with vacuum): from 11 s (18 atoms, 36 k-points, bands at 23 k-points) to 99 s (72 atoms, 12 k-points, bands at 21 k-points) on 16 vCPUs (AMD EPYC), summing to 3.0 min.", "Our DFT code, r²SCAN single point with band energies, 2 runs (6 atoms, bands at 1 k-point): 6 s (108 k-points) and 7 s (64 k-points) on 4 vCPUs (AMD EPYC).", "Our DFT code, HSE06 single point with band energies (6 atoms, 108 k-points, bands at 2 k-points): 24 s on 16 vCPUs (AMD EPYC).", "Our DFT code, HSE06 single point, 4 runs (cell with vacuum): from 33 s (12 atoms, 16 k-points) to 9.2 min (48 atoms, 4 k-points) on 16 vCPUs (AMD EPYC), summing to 18 min.", "Together these used 8.3 vCPU-hours.", "These runs were for 4 cuts of its faces together."]}}